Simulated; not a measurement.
{"subject": "Diffusion of one Sn adatom on Pd(111)", "series": ["Adatoms on Pd(111), in which the adatom changes", "Sn adatoms on metals' close-packed faces, in which the substrate's metal changes"], "substrate": "The cell has Pd₆₄ and one adatom, in 10.96 × 10.96 Å at 60°, and is 22.1 Å high. It was cut from the fcc crystal (a = 3.875 Å in PBEsol), with close-packed rows along x, and its lowest 32 atoms are held. The clean slab was relaxed in each semilocal method, also from one random shake, which found nothing lower by over 0.02 eV. No other reconstruction was tried, whatever the real face does.", "method": {"PBEsol": "Plane-wave PAW in the DFT code, with a cutoff of 420 eV (the middle of a smooth one), 3 × 3 k-points centred on Γ, Gaussian smearing of 0.15 eV extrapolated to zero, and a dipole correction. Sites and saddles were run without spin, unless a test of each found a lower magnetic state. Each site and saddle is converged to 0.03 eV/Å on DFT's own forces, and each saddle's DFT curvature along its path is negative or nearly zero, unless a doubt says otherwise. Forces had an SCF tolerance of 1e-6 eV an atom, which is looser than the default. Each energy had the default, and the program's search for lower electronic states. In a magnetic slab that search keeps the order of the slab's moments.", "r²SCAN+rVV10": "Converged in the same way at its own lattice constant (+0.4%), with a cutoff of 450 eV. Its points began at PBEsol's, and it had no search of its own for other sites or paths.", "RPBE": "Converged in the same way at its own lattice constant (+2.7%), with a cutoff of 420 eV. Its points began at PBEsol's, and it had no search of its own for other sites or paths.", "search": "The learned potential PET-MAD-S v1.6.0, corrected to this case's 10 PBEsol points, proposed the structures. From 6 unlike places it found 2 sites and traced 2 paths between sites, and 4 exchanges with one surface atom, of which DFT followed the lowest if it came within about 0.6 eV of the hops. Every energy here is DFT's, but which sites a saddle joins, and the stability of each point in other directions, rest on that corrected potential. An exchange that DFT didn't follow can still end far below the adatom's lowest site.", "left_out": "The energies have no zero-point or thermal part, and no spin–orbit coupling. The cell is neutral, and the surface has no defects but those named."}, "known_errors": ["Against 87 measured barriers on flat faces, mostly of metals, r²SCAN+rVV10's median error is 26% (0.08 eV), more often too high than too low, which misses our mark of 20%. Between cases that share an adatom or a substrate and differ by over 0.1 eV, it has the right order in 169 of 186 pairs, with a mean error of 47% of the mean difference. The measurements have errors too, and those of different laboratories sometimes differ severalfold. On the 67 that all three have, the median errors are 25% in r²SCAN+rVV10, 26% in PBEsol and 19% in RPBE.", "Against 26 measured adsorption energies of metal atoms, nearly all on metals, r²SCAN+rVV10's median error is 26% (0.53 eV; always guessing the measured median gives 15%), and it binds too strongly in 21. That misses our mark of 10%.", "A harder search from other starts, begun on another potential, was made for 24 random cases of this sort. It changed none of 31 barriers by over 0.03 eV, and 2 more had a value in only one of the searches. Rearranged structures are only met by chance, and it met one over 0.1 eV below the usual search's lowest in 1 of those cases. In one its lowest site was 1.6 eV (20%) higher.", "In 15 random cases on flat metals, two more layers with a finer k-mesh and more vacuum changed barriers by a mean of 0.01 eV (2% of their mean size) and at most 0.03 eV, and adsorption energies by a mean of 0.04 eV (1% or less of their mean size) and at most 0.14 eV. In 1 case the larger cell gave no barrier. In one more the two cells' lowest sites were unlike structures, 2.8 eV apart.", "In 11 random cases on flat metals, a wider cell changed barriers by a mean of 0.01 eV (3% of their mean size) and at most 0.07 eV, and adsorption energies by a mean of 0.04 eV (1% of their mean size) and at most 0.11 eV. In one more the two cells' lowest sites were unlike structures, 1.1 eV apart."], "meanings": "An adsorption energy is from the clean slab and the free atom, and is negative where the atom binds. A barrier for hopping is the highest saddle on the lowest route that was found from the adatom's lowest site to a copy of it, less that site's energy. A structure counts as rearranged, and not as a site, if an atom of the slab has left its place, or if the adatom lies over 2 Å below where it would touch the slab from above (by covalent radii).", "doubts": ["Some of these results are doubtful; see the notes after them."], "energies_eV": {"barrier for hopping, in the easiest direction": {"PBEsol": 0.137, "r²SCAN+rVV10": 0.14, "RPBE": 0.123}, "adsorption energy": {"PBEsol": -5.32, "r²SCAN+rVV10": -5.13, "RPBE": -4.272}}, "agreement_between_methods": ["The barrier for hopping spans 0.017 eV among these 3 methods, or 13% of their mean size.", "The adsorption energy spans 1.048 eV among these 3 methods, or 21% of their mean size.", "They agree on the sign of each energy that more than one of them gives."], "rates_per_second": {"about": "At 25, 100, 250 and 400 °C, for crossing one copy of that saddle from the site that its barrier counts from, by transition-state theory with no tunnelling or recrossing. Every method takes PBEsol's prefactors, which treat the adatom alone, on a held slab, as a quantum harmonic oscillator. The prefactors haven't been checked against measurements, and an error of 0.1 eV in a barrier changes a rate 49-fold at 25 °C and 5.6-fold at 400 °C.", "hopping, in the easiest direction": {"prefactor": "1.8e12, 1.8e12, 1.8e12, 1.8e12 (from vibrations of 2.4, 2.4 and 4.9 THz at the site, and 3.1 and 4.9 THz across the saddle)", "note": "The barrier is under 3 kT from 250 °C in RPBE, and from 400 °C in PBEsol and r²SCAN+rVV10. The motion is then no longer by separate hops, and the rate is only a scale.", "PBEsol": "8.7e9, 2.5e10, 8.6e10, 1.7e11", "r²SCAN+rVV10": "7.8e9, 2.3e10, 8.1e10, 1.6e11", "RPBE": "1.5e10, 3.9e10, 1.2e11, 2.2e11", "fastest_over_slowest": "1.9, 1.7, 1.5, 1.3"}}, "routes_in_PBEsol": {"barrier for hopping, in the easiest direction": "Routes of this height span the whole plane. On the corrected potential one of them has 2 moves, of 1.6 and 1.6 Å, and advances by (-1.4, 2.4) Å."}, "sites_and_saddles_in_PBEsol": {"lowest site": {"place": "an hcp hollow (above an atom of the second layer)", "nearest_neighbours_A": "3 Pd at 2.57", "height_over_the_clean_slab's_outermost_atom_A": 2.01, "most_displaced_atom_of_the_slab": "Pd, by 0.06 Å", "adatom's_Bader_charge_e": 0.68, "adatom's_Hirshfeld_moment_muB": 0.0, "change_in_the_work_function_eV": -0.42, "atoms_around_the_adatom_A": "Sn 0.00 0.00 0.00; Pd -1.42 0.82 -1.98; Pd 1.42 0.82 -1.98; Pd 0.00 -1.64 -1.98; Pd 0.00 3.17 -1.99; Pd -2.75 -1.59 -1.99; Pd 2.75 -1.59 -1.99"}, "saddle of the hop": {"energy_over_the_lowest_site_eV": 0.137, "place": "a bridge", "nearest_neighbours_A": "2 Pd at 2.52, 1 Pd at 2.95", "height_over_the_clean_slab's_outermost_atom_A": 2.0, "most_displaced_atom_of_the_slab": "Pd, by 0.13 Å", "adatom's_Bader_charge_e": 0.66, "adatom's_Hirshfeld_moment_muB": 0.0, "change_in_the_work_function_eV": -0.41, "adatom's_rough_share_of_the_motion_along_the_path": 0.94, "atoms_around_the_adatom_A": "Sn 0.00 0.00 0.00; Pd -0.71 1.29 -2.04; Pd 0.77 -1.26 -2.04; Pd -1.97 -1.14 -1.88; Pd 2.05 1.19 -1.89; Pd -0.65 -3.57 -1.99; Pd -3.41 1.22 -1.99; Pd 3.48 -1.17 -2.00; Pd 0.72 3.60 -2.00"}, "other site 1": {"energy_over_the_lowest_site_eV": 0.033, "place": "an fcc hollow (above no atom of the second layer)", "nearest_neighbours_A": "3 Pd at 2.57", "height_over_the_clean_slab's_outermost_atom_A": 2.03, "most_displaced_atom_of_the_slab": "Pd, by 0.05 Å", "adatom's_Bader_charge_e": 0.68, "adatom's_Hirshfeld_moment_muB": 0.0, "change_in_the_work_function_eV": -0.42, "atoms_around_the_adatom_A": "Sn 0.00 0.00 0.00; Pd 0.00 1.62 -2.00; Pd 1.40 -0.81 -2.00; Pd -1.40 -0.81 -2.00; Pd -2.75 1.59 -2.01; Pd 2.75 1.59 -2.01; Pd 0.00 -3.18 -2.01"}}, "clean_surface": {"work_function_eV": {"PBEsol": 5.4, "r²SCAN+rVV10": 5.29, "RPBE": 5.04}, "top_layer's_d_band_centre_from_the_Fermi_level_eV": {"PBEsol": {"Pd": -1.79}}, "largest_Hirshfeld_moment_of_an_atom_muB": {"PBEsol": 0.0, "r²SCAN+rVV10": 0.5, "RPBE": 0.41}}, "free_atom": {"moment_muB": {"PBEsol": 2.0, "r²SCAN+rVV10": 2.0, "RPBE": 2.0}, "has_fractional_occupations_in": ["PBEsol"]}, "notes_on_the_results": {"doubts": ["The clean slab is magnetic in r²SCAN+rVV10 (up to 0.50 μB on an atom) and RPBE (up to 0.41 μB on an atom), but not in PBEsol. That magnetism may be an error of the functional, which its values then carry."]}, "run_times": ["r²SCAN+rVV10 relaxation of a bulk metal in the DFT code (1 atoms): 9 s on 8 vCPUs (AMD EPYC).", "r²SCAN+rVV10 relaxation of a clean slab (64 atoms): 696 s on 16 vCPUs (AMD EPYC).", "PBEsol relaxation of a bulk metal in the DFT code (1 atoms): 7 s on 8 vCPUs (AMD EPYC).", "PBEsol relaxation of a clean slab, 2 runs (64 atoms): 76 to 222 s each on 16 vCPUs (AMD EPYC).", "search for sites and paths on the learned potential PET-MAD-S v1.6.0 (65 atoms): 250 s on 8 vCPUs (AMD EPYC).", "PBEsol single points that steer the search in the DFT code, 2 runs (65 atoms): 11 to 15 s each on one H100.", "search for sites and paths on the learned potential PET-MAD-S v1.6.0, corrected to the DFT points so far, 3 runs (65 atoms): 74 to 238 s each on 8 vCPUs (AMD EPYC, Intel Xeon).", "PBEsol points that settle a minimum, and its search for lower states, in the DFT code, 2 runs (65 atoms): 32 to 36 s each on one H100.", "PBEsol points that settle a saddle, and its search for lower states, in the DFT code (65 atoms): 50 s on one H100.", "PBEsol single point of a clean slab, with the search for lower states, in the DFT code (64 atoms): 229 s on 16 vCPUs (AMD EPYC).", "PBEsol states of a free atom in the DFT code (1 atoms): 70 s on 8 vCPUs (AMD EPYC).", "PBEsol single points for the adatom's vibrations in the DFT code, 2 runs (65 atoms): 21 s each on one H100.", "r²SCAN+rVV10 single point of a clean slab, with the search for lower states, in the DFT code (64 atoms): 250 s on 16 vCPUs (AMD EPYC).", "r²SCAN+rVV10 states of a free atom in the DFT code (1 atoms): 148 s on 8 vCPUs (AMD EPYC).", "r²SCAN+rVV10 points that settle a minimum, and its search for lower states, in the DFT code, 2 runs (65 atoms): 32 to 38 s each on one H100.", "r²SCAN+rVV10 points that settle a saddle, and its search for lower states, in the DFT code (65 atoms): 41 s on one H100.", "RPBE relaxation of a bulk metal in the DFT code (1 atoms): 12 s on 8 vCPUs (AMD EPYC).", "RPBE relaxation of a clean slab, 2 runs (64 atoms): 30 to 203 s each on 16 vCPUs (AMD EPYC).", "RPBE single point of a clean slab, with the search for lower states, in the DFT code (64 atoms): 193 s on 16 vCPUs (AMD EPYC).", "RPBE states of a free atom in the DFT code (1 atoms): 39 s on 8 vCPUs (AMD EPYC).", "RPBE points that settle a minimum, and its search for lower states, in the DFT code, 2 runs (65 atoms): 31 to 36 s each on one H100.", "RPBE points that settle a saddle, and its search for lower states, in the DFT code (65 atoms): 39 s on one H100."]}